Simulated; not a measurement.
{"property": "capture of carriers at a defect's level", "host": "α-quartz SiO₂", "formula": "SiO2", "space_group": "P3_221", "defect": "C on a site of Si next to N on a site of O", "symbol": "C_Si–N_O", "level": "(0/-1)", "series": ["Capture at the levels of C_Si–N_O in α-quartz SiO₂", "Capture at the (0/-1) level of C_Si in α-quartz SiO₂, alone and with a neighbouring defect", "Capture at the (0/-1) level of N_O in α-quartz SiO₂, alone and with a neighbouring defect"], "method": "Every value is calculated by DFT, and not measured, in our plane-wave PAW DFT code. Each is under its method's name: the screened hybrid HSE06; DD-r²SCAN, which is r²SCAN with a share of 1/ε∞ = 0.417 of unscreened exact exchange; the middle-range hybrid HISS; or plain r²SCAN, whose gap is too narrow. The cell has 144 sites, on r²SCAN's lattice, with one mean-value k-point and smooth cutoffs centred on 510 eV (HSE06 and HISS) and 540 eV (DD-r²SCAN and r²SCAN). Each charge's start came from a search of many sites, shapes and spins in r²SCAN and HSE06, on an earlier build. HSE06 relaxed those starts. To find two states that a downhill path joins, one charge's structure is then given the other charge and relaxed. Each method relaxed both states at those spins, and followed each along the line through the minima, with closed shells kept unpolarised. Lower electronic states were searched for at both minima's structures, and not at the other points. The points take a looser SCF tolerance than the default, which moved a test's energy by under 0.2 meV. Where the carrier leaves its orbital on the defect, the difference of the two curves is extended as a straight line. Levels have Kumagai and Oba's correction (Phys. Rev. B 89, 195205), and count from that method's own band edges. The ions beyond the cell are added, as a second vibration that a point charge displaces, to the relaxation energies, Huang–Rhys factors, light, barriers and cross-sections. Cross-sections follow Alkauskas, Yan and Van de Walle (Phys. Rev. B 90, 075202), on each method's anharmonic curves. All take HSE06's electron–phonon coupling with the bands within 26 meV of the edge, uncorrected for the cell's charge, and a point charge's Sommerfeld factor at HSE06's harmonic mean mass. That analysis is by our own code. There is no spin–orbit coupling, dispersion term, vibrational entropy or narrowing of the gap by vibrations.", "lab_check": {"result": "This kind missed most of the marks that were set before it was compared with measurements. Only its levels passed. The figures are HSE06's, mostly for Si, Ge and GaN, and no gate oxide or silicon nitride was checked.", "levels": "Passed in HSE06 and DD-r²SCAN, and missed in the other two. 55 of 57 were found, and missed by 0.13 eV on average (10% of the gap), and by up to 0.67. DD-r²SCAN's missed by 0.13, HISS's by 0.18 and r²SCAN's by 0.28. Differences within a host missed by 0.14 eV, which is 90% of their mean size, though those over 0.2 eV had the right sign in 93% of pairs. The only three in oxides (Ga₂O₃ and ZnO) were all about 0.4 eV too shallow (34 to 71% of their depth). HSE06's gaps of GaN and AlN are 8% too narrow, and the other hybrids' 5 to 16% too wide. Oxides' gaps may be further off.", "relaxation_energies": "Missed. 20 were too large by 0.17 eV on average (53% of the measured mean), as an offset and not a factor, and the other hybrids' were larger still. In GaN about 0.07 eV of that comes from how the measured ones are defined. Changes within a host were good to 28%, and those over 0.1 eV had the right sign in 96% of pairs. Ten phonon energies were 37% too low, largely as they leave out the ions beyond the cell.", "light": "Missed. All 16 energies were too low, by 0.45 eV on average (17%; DD-r²SCAN's missed by 12% and HISS's by 11%) and by up to 1.3 in ZnO, though changes over 0.2 eV within a host all had the right sign. Ten widths in GaN were within 11% on average, but their order was unreliable.", "cross_sections": "Missed badly. 30 of 44 got a value. The 16 that release under three times their relaxation energy were off by a median factor of 10, and by up to 10⁵. The other 14 were off by a median factor of about 6,000, and by up to 10¹⁰ or more, nearly all too low, as were all 7 at attractive centres.", "barriers": "Missed. The cross-sections' own had a value for only 11, which missed by 0.02 eV on average, or as much as their size. Of the 16 classical barriers on the curves, 8 were under 0.1 eV, and the rest were 0.12 to 2.3 eV. So a high barrier or a small cross-section here doesn't show that the real capture is slow."}, "known_error": "A random sample, of 69 levels of 25 defects, was repeated in HSE06 in a cell about twice as large, at one k-point. In gaps over 2 eV the levels moved by 0.3% of the gap on average, the relaxation energies by 1.5% of their mean and the barriers by 5% of theirs. In narrower gaps those were 1.3%, 7% and 27%, the last mostly in a few cases. Cross-sections typically moved under twofold, but at worst by over 10⁵ (in Ge). By the later, fuller set of those repeats, about one in nine distances between the minima, and one in seven Huang–Rhys factors, moved by 10% or more. Searching 26 crossings in all coordinates changed their barriers by about 20% of their mean, and lowered 5 by over 0.1 eV. In a small cell, VASP's HSE06 repeated 172 sums of the two relaxation energies to 0.3% of their mean in the wider gaps, and to 0.5% in the narrower. In one more it ended in another electronic state, and was 55% higher. A barrier that rests on an extended curve is rough. Searching 61 defects again, with three times the random moves, found a lower state at 7 of their 183 stable charges (4%).", "definitions": "Q is the mass-weighted distance along the straight line from the higher charge's minimum (x = 0) to the lower's (x = 1). A charge's relaxation energy is its energy at the other's structure above its own minimum. Its phonon energy is from the cell's curvature along Q about that minimum, and its Huang–Rhys factor counts the phonons in its relaxation. A barrier on the curves is the least classical energy at which the two states meet, with the carrier at its band's edge. Tunnelling or a crossing off the line can make a real activation energy far lower, and a repulsive centre's field adds to it. Marcus's is (released − λ)²/4λ, for the mean relaxation energy λ, where the two are within twofold. A capture is inverted if it releases more than the final charge's relaxation energy. Light's energies are vertical ones, between the level and that band's edge. They're given where they lie in the gap and both charges keep the carrier on the defect, and don't show that it glows. A width is at half height, for a Gaussian. It takes one vibration along the line for all those in the cell, and so is narrower than they would give wherever soft and stiff ones both take part. A cross-section is for direct capture by many phonons alone, into one final structure, and is the coefficient over √(3kT/m), with the density-of-states mass. It leaves out capture through excited or hydrogen-like states, other vibrations, Auger capture and light, so a real one can be far larger. The carrier is taken to be in its band, though many oxides trap holes by themselves. A host's atom between the sites, with an empty site beside it, has sometimes just swung aside by about 1 Å, with its bonds whole. A small v is a vacancy.", "notes_with_values_in_HSE06_unless_they_name_another_method": ["Some of these results are doubtful; see the notes after them."], "band_gap_eV": {"HSE06": 7.82, "DD-r²SCAN": 10.58, "HISS": 8.97, "r²SCAN": 6.61}, "level_above_valence_band_eV": {"HSE06": 3.96, "DD-r²SCAN": 5.88, "HISS": 4.76, "r²SCAN": 3.06}, "distance_between_the_minima_u½Å": {"HSE06": 1.65, "DD-r²SCAN": 1.72, "HISS": 1.69, "r²SCAN": 1.64}, "longest_move_of_an_atom_Å": {"HSE06": 0.12, "DD-r²SCAN": 0.13, "HISS": 0.12, "r²SCAN": 0.12}, "part_of_each_relaxation_energy_from_ions_beyond_the_cell_eV": 0.33, "states": [{"charge": 0, "net_spin_μB": 1, "relaxation_energy_eV": {"HSE06": 1.38, "DD-r²SCAN": 1.47, "HISS": 1.45, "r²SCAN": 1.33}, "phonon_energy_meV": {"HSE06": 55, "DD-r²SCAN": 55, "HISS": 56, "r²SCAN": 55}, "Huang_Rhys_factor": {"HSE06": 22.0, "DD-r²SCAN": 23.0, "HISS": 23.0, "r²SCAN": 21.0}}, {"charge": -1, "net_spin_μB": 0, "structure_in_HSE06": "One C lies on a 4-fold site of Si, with 1 N at 1.33 Å and 3 O at 1.44 to 1.47 Å. One N lies on a 2-fold site of O, with 1 C at 1.33 Å and 1 Si at 1.62 Å. Those two atoms are 1.33 Å apart.", "relaxation_energy_eV": {"HSE06": 1.4, "DD-r²SCAN": 1.47, "HISS": 1.45, "r²SCAN": 1.38}, "phonon_energy_meV": {"HSE06": 60, "DD-r²SCAN": 59, "HISS": 60, "r²SCAN": 59}, "Huang_Rhys_factor": {"HSE06": 21.0, "DD-r²SCAN": 22.0, "HISS": 21.0, "r²SCAN": 20.0}}], "electron_capture": {"reaction": "C_Si–N_O(0) + e⁻ → C_Si–N_O(-1)", "centre": "neutral", "energy_released_eV": {"HSE06": 3.86, "DD-r²SCAN": 4.7, "HISS": 4.21, "r²SCAN": 3.54}, "Marcus's_barrier_eV": {"HSE06": 1.1, "DD-r²SCAN": 1.77, "HISS": 1.31, "r²SCAN": 0.89}, "emitted_light_eV": {"HSE06": 2.46, "DD-r²SCAN": 3.23, "HISS": 2.76, "r²SCAN": 2.17}, "its_width_at_0_K_eV": {"HSE06": 0.74, "DD-r²SCAN": 0.75, "HISS": 0.75, "r²SCAN": 0.74}, "absorbed_light_that_frees_the_carrier_eV": {"HSE06": 5.25, "DD-r²SCAN": 6.18, "HISS": 5.66, "r²SCAN": 4.87}, "doubts_on_the_cross_section": "With the coupling at C_Si–N_O(0) instead, HSE06 gives 1.8e-24 cm².", "direct_multiphonon_cross_section_at_300_K_cm²": {"HSE06": 2.6e-23, "DD-r²SCAN": "under 1e-24", "HISS": "under 1e-24", "r²SCAN": 7.9e-22}, "in_HSE06": {"coupling_eV_per_u½Å": 0.021, "coupling_taken_at": "C_Si–N_O(-1)", "Sommerfeld_factor_at_300_K": 1.0, "coefficient_at_300_K_cm³_per_s": 4.3e-16, "cross_section_cm²": {"150 K": 1e-23, "450 K": 1.3e-22}, "its_activation_energy_near_300_K_eV": 0.08}}, "hole_capture": {"reaction": "C_Si–N_O(-1) + h⁺ → C_Si–N_O(0)", "centre": "attractive", "energy_released_eV": {"HSE06": 3.96, "DD-r²SCAN": 5.88, "HISS": 4.76, "r²SCAN": 3.06}, "barrier_rests_on_an_extended_curve_in": "HSE06, DD-r²SCAN, HISS and r²SCAN", "barrier_on_the_curves_eV": {"DD-r²SCAN": "over 2.5"}, "Marcus's_barrier_eV": {"HSE06": 1.18, "DD-r²SCAN": "over 2.5", "HISS": 1.89, "r²SCAN": 0.54}, "emitted_light_eV": {"HSE06": 2.58, "DD-r²SCAN": 4.4, "HISS": 3.31, "r²SCAN": 1.74}, "its_width_at_0_K_eV": {"HSE06": 0.74, "DD-r²SCAN": 0.77, "HISS": 0.77, "r²SCAN": 0.72}, "absorbed_light_that_frees_the_carrier_eV": {"HSE06": 5.36, "DD-r²SCAN": 7.35, "HISS": 6.22, "r²SCAN": 4.44}, "doubts_on_the_cross_section": "An attractive centre often captures much faster through its hydrogen-like states.", "direct_multiphonon_cross_section_at_300_K_cm²": {"HSE06": 1.2e-22, "DD-r²SCAN": "under 1e-24", "HISS": "under 1e-24", "r²SCAN": 9.8e-19}, "in_HSE06": {"coupling_eV_per_u½Å": 0.0079, "coupling_taken_at": "C_Si–N_O(0)", "Sommerfeld_factor_at_300_K": 63.0, "coefficient_at_300_K_cm³_per_s": 7.1e-16, "cross_section_cm²": {"150 K": 9.1e-23, "450 K": 4.1e-22}, "its_activation_energy_near_300_K_eV": 0.05}}, "agreement_between_methods": {"the_level_lies": {"in the gap's upper half": "HSE06, DD-r²SCAN and HISS", "in the gap's lower half": "r²SCAN"}, "the_lower_barrier_on_the_curves_is": {"the electron's": "HSE06, DD-r²SCAN and HISS", "the hole's": "r²SCAN"}, "the_electron's_capture_is": {"inverted": "HSE06, DD-r²SCAN, HISS and r²SCAN"}, "the_hole's_capture_is": {"inverted": "HSE06, DD-r²SCAN, HISS and r²SCAN"}, "range_of_λ_among_the_hybrids_as_percent_of_its_mean": 5}, "atoms_in_HSE06": {"orbital_that_takes_the_carrier": "By Löwdin's projections at x = 0.5 and one k-point, which can make like atoms differ, it has 76% on N1 (mostly p) and 6% on O3 (mostly p), and 0% on the half of the atoms that is furthest from the defect.", "bonds_and_near_distances_that_change_most_Å_from_0_to_-1": ["Si1–N1 1.742 → 1.624", "C1–N1 1.427 → 1.327", "O3–C1 1.393 → 1.466", "O2–C1 1.391 → 1.446", "O1–C1 1.390 → 1.437", "Si1–O4 1.612 → 1.656"], "columns": "atom | place at x = 0, in Å from the defect's middle | move to x = 1, in Å | moments at x = 0 and 1, in μB | Bader charges likewise", "nearest_atoms": ["C1 | 0.03 0.47 0.54 | 0.01 -0.02 -0.07 | 0.04 0.00 | 2.08 1.95", "O1 | -0.41 1.71 0.08 | -0.08 0.04 0.07 | 0.03 0.00 | -1.41 -1.41", "O3 | -0.79 -0.03 1.55 | 0.01 0.01 0.05 | 0.05 0.00 | -1.40 -1.41", "Si1 | 1.05 -1.68 -1.18 | -0.05 0.10 0.02 | 0.06 0.00 | 3.31 3.30", "O4 | 1.99 -1.02 -2.31 | 0.03 -0.10 -0.07 | 0.03 0.00 | -1.67 -1.68"]}, "curves_in_HSE06": {"columns": "x | Q in u½Å | the cell's energy in eV above its own minimum, of C_Si–N_O(0) | of C_Si–N_O(-1). Brackets mark a point that the curve leaves out, as one charge's electrons are changing their state there or before it, and a dash one that wasn't obtained.", "points": ["-1.69 | -2.79 | 2.587 | 6.636", "-1.22 | -2.02 | 1.389 | 4.729", "-0.79 | -1.30 | 0.590 | 3.182", "-0.37 | -0.61 | 0.134 | 1.946", "0.00 | 0.00 | 0.000 | 1.072", "0.25 | 0.41 | 0.064 | 0.616", "0.50 | 0.83 | 0.257 | 0.280", "0.75 | 1.24 | 0.585 | 0.072", "1.00 | 1.65 | 1.050 | 0.000", "1.35 | 2.23 | 1.936 | 0.149", "1.70 | 2.81 | 3.071 | 0.610", "2.06 | 3.40 | (4.401) | 1.409", "2.42 | 4.00 | – | 2.608"]}, "host_crystal": {"primitive_cell_Å": ["4.9192 0.0000 0.0000", "-2.4596 4.2602 0.0000", "0.0000 0.0000 5.4160"], "supercell_matrix": [[-2, 1, 0], [-2, -3, 0], [2, 1, 2]], "nearest_image_Å": 13, "means_over_directions_in_r²SCAN": {"optical_permittivity": 2.4, "static_permittivity": 4.5, "mean_longitudinal_optical_phonon_meV": 124}, "masses_of_one_band_and_valley_in_HSE06": {"electron": {"density_of_states": 0.49, "harmonic_mean": 0.49}, "hole": {"density_of_states": 4.2, "harmonic_mean": 3.0}}}, "notes_on_the_results": {"notes_with_values_in_HSE06_unless_they_name_another_method": ["A level that involves a strongly relaxed state can depend on the cell. "]}, "run_times": ["HSE06 relaxation and search for lower electronic states in our DFT code, 3 runs (144 atoms): 20 to 33 s each on one H100.", "HSE06 in our DFT code: both charges' relaxations, the points of both curves, and the searches for lower electronic states (144 atoms): 140 s on one H100.", "HSE06 relaxation of the perfect supercell, and band edges in the primitive cell, in our DFT code (144 atoms): 15 s on one H200.", "HSE06 electron–phonon couplings with the band edges in our DFT code (144 atoms): 113 s on one H100.", "DD-r²SCAN in our DFT code: both charges' relaxations, the points of both curves, and the searches for lower electronic states (144 atoms): 207 s on one H100.", "DD-r²SCAN relaxation of the perfect supercell, and band edges in the primitive cell, in our DFT code (144 atoms): 14 s on one H200.", "HISS in our DFT code: both charges' relaxations, the points of both curves, and the searches for lower electronic states (144 atoms): 186 s on one H100.", "HISS relaxation of the perfect supercell, and band edges in the primitive cell, in our DFT code (144 atoms): 24 s on one H200.", "r²SCAN in our DFT code: both charges' relaxations, the points of both curves, and the searches for lower electronic states (144 atoms): 537 s on 32 vCPUs (AMD EPYC 9755).", "r²SCAN relaxation of the perfect supercell, and band edges in the primitive cell, in our DFT code (144 atoms): 10 s on 32 vCPUs (AMD EPYC)."]}